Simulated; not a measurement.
{"formula": "BaMn2O(PO4)2", "space_group": "C2", "property": "barrier to an ion's migration", "of": {"ion": "Ba", "charge": 2, "mechanism": "vacancy", "path": "the easiest"}, "method": {"name": "r²SCAN+U (U = 1.7 eV on Mn) in a supercell, on paths from nudged elastic bands in the learned potential PET-OMat", "program": "The DFT code, with UPET 0.3.1 and ASE 3.30 for the paths"}, "notes": ["The barrier is the least energy, above the lowest form of one isolated vacancy, at which the hops that were found join into an endless path. The energy to make the vacancy, its binding to other defects, and zero-point motion are left out.", "The supercell has 56 atoms and repeats every 9.8 Å, with the crystal's lattice held. The vacancy is made by removing Ba²⁺, against a uniform background charge, so no polaron goes with it.", "The potential's own figures come from structures that the learned potential PET-OMat relaxed and DFT didn't. The potential was trained on PBE, and has no notion of charge.", "The search follows a limited number of forms and hops, and can miss a lower path.", "Fixed settings of the search for hops, unless a run says otherwise: BFGS relaxes the defect's forms to 0.015 eV/Å or for 150 steps, whichever comes first. Each hop is first relaxed halfway along, in up to 5 of the roomiest ways past the atoms in between. Only hops that may bear on a barrier, and a few more, get a band, by one of those ways. Another way gets one only if its middle lies below that band's top, so a lower way can be missed. A band starts with 5 to 9 images between its ends, and has springs of 1 eV/Å² and the improved tangent. FIRE moves it to 0.3 eV/Å or for 25 steps, and then, with its top image climbing and looser limits for the others, to 0.04 eV/Å or for 80 steps. A band that passes a resting place is split there. A top image that hasn't settled is then moved on its own, by BFGS. A hop is given up if its ends relax to other places, if over 0.12 eV/Å is left on its top image, or if an atom jumps over 2.2 Å between images. In a larger cell BFGS relaxes each form and saddle to 0.01 eV/Å or for 110 steps, with a saddle kept from moving along its unstable mode, or along its band if none is found. It counts as lost there if its fastest atom's distance to one of its 4 nearest neighbours changes by over 0.3 Å. Any band still running 120 minutes into the search is stopped, and so is any relaxation at 180 minutes.", "Fixed settings of the denser bands in PET-OMat: up to 12 hops that still have no saddle, and may decide the easiest path or the barrier that was asked for, get such bands from two starts, and keep the lower. Those have 7 to 35 images between their ends, whatever number the run has set, and springs of 5 eV/Å². FIRE moves them whole for up to 250 steps, and only then do their top images climb, by BFGS. They are given up 220 minutes into the search, and in this potential the search's other two limits on time are 180 minutes longer than usual.", "Fixed settings of DFT's correction of a hop: it takes up to 10 quasi-Newton steps, which start from the potential's force constants and move no atom over 0.2 Å. They end once the next is predicted to change the energy by under 0.02 eV, or 0.06 after the last that is allowed, and that change is added. A saddle whose first forces reach 0.15 eV/Å (rms) is also tested by a step off it, if any step is left.", "The remaining notes are on the crystal's structure and ground state.", "In our tests on oxides, the gap in r²SCAN with a U missed measured ones by 0.5 eV on average, and was about as often too wide as too narrow.", "r²SCAN+U can choose the wrong magnetic order, or give one to a crystal that really has none."], "caution": "Some of these results are doubtful; see the notes after them.", "values": {"barrier_eV": 2.13, "path_crosses_the_crystal": "along b", "hops_calculated_in_DFT": [{"between": "two Ba sites", "length_Å": 4.94, "direction": "along b", "saddle_above_the_lowest_form_eV": 2.13}, {"between": "two Ba sites", "length_Å": 5.11, "direction": "along ⟨110⟩", "saddle_above_the_lowest_form_eV": 2.7}], "neighbours_of_the_moving_ion": {"at_the_limiting_saddle": "4 O at 2.48 to 2.63 Å and 2 P at 3.40 Å", "nearest_other_atom_there": "O at 3.41 Å", "nearest_O_when_it_is_on_its_lattice_site": "8 at 2.74 to 2.90 Å"}, "by_the_learned_potential_alone": {"barrier_without_size_correction_eV": 2.22, "energies_along_the_limiting_hop_without_size_correction_eV": [0.0, 0.27, 0.57, 0.71, 1.45, 2.22, 1.65, 1.11, 0.78, 0.45, 0.0], "limiting_hop_bows_by_Å": 0.0}}, "structure": {"cell": {"a": 8.942, "b": 4.941, "c": 8.478, "beta": 94.84}, "sites": [["Ba", "2a", 0, 0, 0], ["Mn", "4c", 0.1456, 0.4986, 0.6187], ["P", "4c", 0.1659, 0.4821, 0.2549], ["O", "2b", 0, 0.6779, 0.5], ["O", "4c", 0.0061, 0.4435, 0.7853], ["O", "4c", 0.2126, 0.3465, 0.4185], ["O", "4c", 0.2009, 0.787, 0.2568], ["O", "4c", 0.2527, 0.8309, 0.8671]], "relaxed_in": "r²SCAN+U (U = 1.7 eV on Mn)", "starting_structure": "a calculated one from the Materials Project"}, "ground_state": {"method": "r²SCAN+U", "program": "dft", "energy_above_hull_meV_per_atom": 30, "magnetic_order": "ferromagnetic", "kind_of_order_is_decided_in_this_method": false}, "notes_on_the_results": {"notes": ["The barrier isn't corrected for the strain between the defect and its periodic copies, which is often worth 0.1 eV. The potential's correction, from a cell of 224 atoms (15.4 Å), wasn't applied, since not every form and saddle could be followed into that cell. With the larger cell's energies, the potential's own barrier would go from 2.22 to 2.11 eV. No elastic band was run there, and its forms and saddles were only relaxed again, so one of them may have turned into another. By a sum over point charges, the charge's interaction with its copies makes the barrier too high by about 2.6 eV divided by the static permittivity, which wasn't calculated.", "The supercell's net moment is 32.0 μB with the vacancy at rest, and 32.0 at the saddle. Each was started from one pattern of spins, and other states of the spins or orbitals, which weren't searched, could shift the barrier.", "On the potential's vacancy and saddle, r²SCAN+U found forces of 0.48 eV/Å (rms). Relaxing them in r²SCAN+U moved atoms by up to 0.27 Å. That took 1 step for the vacancy and 4 steps for the saddle.", "By the potential alone, on structures that it relaxed and with its size corrections, joining hops into one network in the ab plane takes 0.33 eV more than its own easiest path. The network's highest saddle has no such correction, and can be 0.2 eV off, or more if it was lost in the larger cell by sliding towards a lower way.", "No barrier is given for all three directions, since Ba's sites don't join up in all three directions by hops of up to 7.3 Å, the longest that the search follows in so small a supercell.", "To the potential this lattice is squeezed, with a mean pressure of 3.1 GPa, which can shift its own values. PET-OMat learned the oxides and fluorides of Mn with a Hubbard U. PET-OMat takes no spins as input, and learned mostly from parallel ones.", "In the supercell the potential has 2.22 eV for the saddle that limits its own easiest path, and on the same structures, with no atom moved, a second potential, MACE-MPA-0, has 2.27 eV.", "The remaining notes are on the crystal's structure and ground state.", "The magnetic order is undecided, since the lowest states are too close to rank with confidence."]}, "run_times": {"this_property": ["The learned potential PET-OMat, relaxations and nudged elastic bands for a vacancy's hops, then single points of the smaller cell in MACE-MPA-0 (55 atoms, at least 2 paths, minima and saddles relaxed again with 223 atoms): 8.3 min on 16 vCPUs (AMD EPYC).", "The learned potential PET-OMat, finite-difference Hessian to precondition DFT's steps, 3 runs (55 atoms): 22 to 24 s each on 4 vCPUs (Intel Xeon), summing to 69 s.", "r²SCAN+U single point, 12 runs (55 atoms, 1 k-point, spin-polarised, charged cell): 19 to 48 s each on 4 vCPUs (AMD EPYC), summing to 4.9 min.", "Together these used 2.6 vCPU-hours."]}}